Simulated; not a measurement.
{"formula": "C11H14N2O2", "space_group": "C2/c", "property": "band gap under pressure", "method": {"name": "r²SCAN+rVV10, from cells of slightly less and more volume with the shape and atoms relaxed, at 0 K", "program": "dft", "known_error": "In our tests of r²SCAN on nine mostly stiff crystals without moments, the gap's dE/d ln V was on average 1.0 eV from the measured one and its dE/dP 7 meV per GPa, though a soft crystal's error per GPa can be many times that."}, "notes": ["Its molecules, chains or layers are only weakly bound to one another, so the modulus, and any slope per GPa, is rough.", "The remaining notes are on the crystal's structure and ground state.", "In a crystal of molecules, the gap in r²SCAN+rVV10 was typically 35 to 45% narrower than by G₀W₀ in our tests."], "caution": "Some of these results are doubtful; see the notes after them.", "structure": {"cell": {"a": 12.208, "b": 7.704, "c": 10.559, "beta": 95.6}, "sites": [["C", "4e", 0, 0.0639, 0.25], ["C", "8f", 0.0176, 0.1748, 0.3709], ["C", "8f", 0.1018, 0.0531, 0.74], ["C", "8f", 0.1132, 0.3036, 0.3694], ["C", "8f", 0.1282, 0.1834, 0.8439], ["C", "8f", 0.1277, 0.3965, 0.4891], ["H", "8f", 0.0338, 0.0904, 0.4533], ["H", "8f", 0.0583, 0.2446, 0.1165], ["H", "8f", 0.0543, 0.255, 0.8638], ["H", "8f", 0.1005, 0.3987, 0.2924], ["H", "8f", 0.1584, 0.117, 0.9321], ["H", "8f", 0.1911, 0.2732, 0.8179], ["H", "8f", 0.191, 0.2385, 0.3567], ["O", "8f", 0.1575, 0.0367, 0.6515], ["N", "8f", 0.136, 0.4659, 0.5865]], "relaxed_in": "r²SCAN+rVV10", "starting_structure": "a measured one from the Crystallography Open Database"}, "values": {"gap_slope_with_pressure_meV_per_GPa": -17.0, "gap_slope_with_log_volume_eV": 0.26, "least_direct_gap_slope_with_log_volume_eV": 0.11, "hydrostatic_bulk_modulus_GPa": 15.5}, "ground_state": {"method": "r²SCAN+rVV10", "program": "dft", "energy_above_hull_meV_per_atom": 208, "band_gap_eV": 3.87, "magnetic_order": "none"}, "notes_on_the_results": {"notes": ["With 2% less and more volume (steps of 0.02 in ln V), and the shape and atoms relaxed, the pressure changes by +0.34 and −0.28 GPa, which is a bulk modulus of 15.5 GPa. Each 1% of volume changes a by 0.33%, b by 0.33% and c by 0.32%, and the angles too.", "The r²SCAN+rVV10 gap changes by −6 meV when squeezed and by +5 meV when stretched, so dE/d ln V is 0.26 eV and dE/dP is −17.0 meV per GPa.", "The least direct gap changes by −3 meV when squeezed and by +2 meV when stretched, so its dE/d ln V is 0.11 eV and its dE/dP is −7.0 meV per GPa.", "A slope of under 1 eV in the volume is within the method's error, so even its sign is unsure.", "The remaining notes are on the crystal's structure and ground state.", "Its volume ends 8% smaller than in the measured structure from which it began. The calculation leaves out thermal and zero-point expansion."]}, "run_times": {"this_property": ["r²SCAN+rVV10 relaxation in a fixed cell, 7 runs (58 atoms, 75 k-points): from 18 s (2 steps) to 53 s (9 steps) on 16 vCPUs (Intel Xeon), summing to 4.4 min.", "r²SCAN+rVV10 single point with band energies, 3 runs (58 atoms, 24 k-points, bands at 35 k-points): 7 to 15 s each on 16 vCPUs, summing to 35 s.", "Together these used 80 vCPU-minutes."]}}